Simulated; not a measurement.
{"formula": "Rh6IrPd", "space_group": "P4/mmm", "property": "Mössbauer parameters", "of": {"nucleus": "193Ir"}, "method": {"name": "r²SCAN", "program": "dft", "known_error": "These runs use's own PAW data, which differ from the ground state's."}, "notes": ["Spin–orbit coupling is left out, which can move the gradients at and beside Ir. In our tests it moved some heavy elements' by next to nothing, and Bi's in Bi₂Se₃ by over half."], "structure": {"cell": {"a": 3.816, "c": 7.644}, "sites": [["Rh", "1a", 0, 0, 0], ["Rh", "1b", 0, 0, 0.5], ["Rh", "4i", 0, 0.5, 0.2449], ["Ir", "1c", 0.5, 0.5, 0], ["Pd", "1d", 0.5, 0.5, 0.5]], "relaxed_in": "r²SCAN", "starting_structure": "a calculated one from the Alexandria database"}, "values": {"sites": {"Ir": {"isomer_shift_mm_per_s": 0.78, "quadrupole_splitting_mm_per_s": -0.35, "Vzz_1e21_V_per_m2": -2.28, "asymmetry": 0, "Vzz_axis": "along c"}}}, "ground_state": {"method": "r²SCAN", "program": "dft", "energy_above_hull_meV_per_atom": 31, "magnetic_order": "none"}, "notes_on_the_results": {"notes": ["The parameters are for atoms at rest. Velocities are for the γ ray of 73 keV. The splitting has the sign of eQVzz, for the ground level's tabulated quadrupole moment Q of +751 mb (Stone, IAEA, INDC(NDS)-0833, 2021).", "By Löwdin's projections in the DFT code, Ir's d orbitals hold 7.78 electrons, and dxy + dx²−y² − (dxz + dyz)/2 − dz² is +0.01, with z along the axis of Vzz. These counts move charge from anions to cations, so they compare only between sites with like neighbours, and to about 0.03 electron. A positive imbalance makes Vzz more positive, but uneven p orbitals, which aren't counted, often outweigh it.", "The isomer shift is against Ir metal, from the density at the nucleus by a straight line that is fitted to the measured shifts of 7 sites. So few sites make the known error itself unsure, and five of them are complex ions, which we calculated in salts of our own choice."]}, "run_times": {"this_property": ["r²SCAN single point with electric field gradients (8 atoms, 3,584 k-points): 53 s on 4 vCPUs (Intel Xeon).", "r²SCAN single point with electric field gradients on a coarser k-mesh as a check (8 atoms, 1,690 k-points): 26 s on 4 vCPUs (Intel Xeon).", "r²SCAN single point (8 atoms, 810 k-points): 27 s on 4 vCPUs (AMD EPYC).", "Together these used 7.1 vCPU-minutes."]}}